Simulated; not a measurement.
{"formula": "C3H5N3S", "space_group": "P2_1/c", "property": "electric field gradients and quadrupole couplings", "method": {"name": "r²SCAN+rVV10", "program": "dft", "known_error": "In our tests on 74 crystals, 83 quadrupole couplings of various elements lay typically 10% from the measured ones, and within 25% four times in five, though small ones can be far off."}, "notes": ["The gradients are for atoms at rest. Vzz is the tensor's principal value of largest size. A coupling is the size of eQVzz/h, for the isotope's tabulated quadrupole moment Q (Stone, IAEA, INDC(NDS)-0833, 2021). A site's number counts its element's sites in the structure's order.", "Our tests had no ²H, and no ¹⁴N in a molecule. Where water or a CH₃, NH₃ or NH₄ group turns, a measured coupling is an average, and can be far smaller.", "The remaining notes are on the crystal's structure and ground state.", "In a crystal of molecules, the gap in r²SCAN+rVV10 was typically 35 to 45% narrower than by G₀W₀ in our tests."], "caution": "Some of these results are doubtful; see the notes after them.", "structure": {"cell": {"a": 8.332, "b": 6.663, "c": 10.734, "beta": 119.3}, "sites": [["C", "4e", 0.1374, 0.2112, 0.334], ["C", "4e", 0.2268, 0.0182, 0.4004], ["C", "4e", 0.3446, 0.7109, 0.5348], ["H", "4e", -0.0124, 0.1965, 0.279], ["H", "4e", 0.1799, 0.2549, 0.2565], ["H", "4e", 0.1759, 0.1703, 0.9138], ["H", "4e", 0.3708, 0.5555, 0.7081], ["H", "4e", 0.4782, 0.0514, 0.1138], ["N", "4e", 0.3137, 0.5947, 0.8548], ["N", "4e", 0.38, 0.7303, 0.4282], ["N", "4e", 0.394, 0.5539, 0.6227], ["S", "4e", 0.2205, 0.5854, 0.0474]], "relaxed_in": "r²SCAN+rVV10", "starting_structure": "a measured one from the Crystallography Open Database"}, "values": {"sites": {"C1": {"Vzz_1e21_V_per_m2": 1.3, "asymmetry": 0.17}, "C2": {"Vzz_1e21_V_per_m2": -2.3, "asymmetry": 0.33}, "C3": {"Vzz_1e21_V_per_m2": -1.93, "asymmetry": 0.38}, "H1": {"Vzz_1e21_V_per_m2": 2.75, "asymmetry": 0.04, "isotope": "2H", "quadrupole_coupling_size_MHz": 0.19, "highest_NQR_line_MHz": 0.144}, "H2": {"Vzz_1e21_V_per_m2": 2.8, "asymmetry": 0.04, "isotope": "2H", "quadrupole_coupling_size_MHz": 0.194, "highest_NQR_line_MHz": 0.147}, "H3": {"Vzz_1e21_V_per_m2": 2.74, "asymmetry": 0.04, "isotope": "2H", "quadrupole_coupling_size_MHz": 0.19, "highest_NQR_line_MHz": 0.144}, "H4": {"Vzz_1e21_V_per_m2": 2.83, "asymmetry": 0.21, "isotope": "2H", "quadrupole_coupling_size_MHz": 0.195, "highest_NQR_line_MHz": 0.157}, "H5": {"Vzz_1e21_V_per_m2": 2.75, "asymmetry": 0.21, "isotope": "2H", "quadrupole_coupling_size_MHz": 0.19, "highest_NQR_line_MHz": 0.153}, "N1": {"Vzz_1e21_V_per_m2": -8.19, "asymmetry": 0.54, "Vzz_axis": "at 46° to its shortest bond (to C)", "isotope": "14N", "quadrupole_coupling_size_MHz": 4.05, "highest_NQR_line_MHz": 3.58}, "N2": {"Vzz_1e21_V_per_m2": 7.96, "asymmetry": 0.5, "Vzz_axis": "at 44° to its shortest bond (to C)", "isotope": "14N", "quadrupole_coupling_size_MHz": 3.93, "highest_NQR_line_MHz": 3.44}, "N3": {"Vzz_1e21_V_per_m2": -7.13, "asymmetry": 0.56, "Vzz_axis": "at 86° to the line to its nearest atom, an H", "isotope": "14N", "quadrupole_coupling_size_MHz": 3.52, "highest_NQR_line_MHz": 3.14}, "S": {"Vzz_1e21_V_per_m2": 15.9, "asymmetry": 0.88, "isotope": "33S", "quadrupole_coupling_size_MHz": 26.7, "highest_NQR_line_MHz": 15.0}}}, "ground_state": {"method": "r²SCAN+rVV10", "program": "dft", "energy_above_hull_meV_per_atom": 193, "magnetic_order": "none"}, "notes_on_the_results": {"notes": ["By Löwdin's projections, N1's p orbital along the axis of Vzz holds 1.52 electrons, and the two across it 1.13 each on average; N2's p orbital along the axis of Vzz holds 1.00 electrons, and the two across it 1.43 each on average; N3's p orbital along the axis of Vzz holds 1.66 electrons, and the two across it 1.29 each on average. These counts move charge from anions to cations, so they compare only between sites with like neighbours, and to about 0.03 electron. In our tests such counts followed large changes of a gradient, but not always those of about 10%.", "Where the asymmetry is near 1, Vzz's sign and axis say little."]}, "run_times": {"this_property": ["r²SCAN+rVV10 single point with electric field gradients (48 atoms, 80 k-points): 17 s on 16 vCPUs (AMD EPYC).", "r²SCAN+rVV10 single point (48 atoms, 80 k-points): 26 s on 16 vCPUs (AMD EPYC).", "Together these used 11 vCPU-minutes."]}}